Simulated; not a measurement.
{"formula": "BiSb3Te6", "space_group": "R-3m", "property": "Mössbauer parameters", "of": {"nucleus": "121Sb"}, "method": {"name": "r²SCAN+rVV10", "program": "dft", "known_error": "In our tests its isomer shifts missed 16 measured ones by 0.5 mm/s on average, and its quadrupole couplings missed 83 measured ones of various elements, three of them Sb's, by 10% in the median."}, "notes": ["The parameters are for atoms at rest. Velocities are for the γ ray of 37.13 keV. The coupling is eQVzz, for the ground level's tabulated quadrupole moment Q of −543 mb (Stone, IAEA, INDC(NDS)-0833, 2021).", "The isomer shift is against InSb, from the density at the nucleus by a straight line that is fitted to the measured shifts of 16 sites. In our tests that line put InSb itself at +0.47 mm/s, and not at zero. How well it ranks similar crystals hasn't been tested.", "Spin–orbit coupling is left out, which can move the gradients at and beside Bi, Sb and Te. In our tests it moved some heavy elements' by next to nothing, and Bi's in Bi₂Se₃ by over half.", "The remaining notes are on the crystal's structure and ground state.", "The ground state's band edges weren't searched for again with spin–orbit coupling, so its gap with that may be too wide. The ground state's two gaps alone don't show whether spin–orbit coupling has inverted the bands.", "Without spin–orbit coupling, the gap in r²SCAN+rVV10 of a compound of Pb, Bi or Po can be far wider than the real one, as it is in PbTe and Bi₂Te₃.", "With spin–orbit coupling a gap in r²SCAN+rVV10 is usually too narrow, unless the bands are inverted, so it needn't be nearer the real one than the gap without."], "values": {"sites": {"Sb": {"isomer_shift_mm_per_s": -6.14, "quadrupole_coupling_mm_per_s": -0.25, "Vzz_1e21_V_per_m2": 0.56, "asymmetry": 0.63, "Vzz_axis": "at 46° to its shortest bond (to Te)"}}}, "structure": {"cell": {"a": 8.628, "c": 31.106}, "sites": [["Bi", "6c", 0, 0, 0.3984], ["Sb", "18h", 0.1659, 0.8341, 0.9363], ["Te", "3a", 0, 0, 0], ["Te", "6c", 0, 0, 0.2162], ["Te", "9e", 0.5, 0, 0], ["Te", "18h", 0.1621, 0.8379, 0.1192]], "relaxed_in": "r²SCAN+rVV10", "starting_structure": "an ordered model of a disordered alloy, made by putting other elements into a structure from the Materials Project or the Crystallography Open Database and relaxing it with the learned potential PET-OMat"}, "ground_state": {"method": "r²SCAN+rVV10", "program": "dft", "energy_above_hull_meV_per_atom": 0, "magnetic_order": "none"}, "notes_on_the_results": {"notes": ["By Löwdin's projections, Sb's valence shell holds 1.93 s and 2.75 p electrons, of which the p orbital along the axis of Vzz holds 0.91 electrons, and the two across it 0.92 each on average. These counts move charge from anions to cations, so they compare only between sites with like neighbours, and to about 0.03 electron. In our tests an imbalance of under 0.2 electron followed the gradient poorly. In a few test crystals an s electron was worth about −19 mm/s of shift, and a p electron +1."]}, "run_times": {"this_property": ["r²SCAN+rVV10 single point with electric field gradients (20 atoms, 108 k-points): 15 s on 16 vCPUs (AMD EPYC).", "r²SCAN+rVV10 single point (20 atoms, 108 k-points): 33 s on 16 vCPUs (Intel Xeon).", "Together these used 13 vCPU-minutes."]}}